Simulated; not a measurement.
{"formula": "CsCu2GeF8", "space_group": "C2/m", "property": "refractive index and optical absorption", "method": {"name": "r²SCAN by independent particles, moved to HSE06's gap, without excitons, local fields, phonons or spin–orbit coupling", "program": "dft", "known_error": "Our tests don't cover a spectrum that fails its checks."}, "notes": ["Optical spectrum by independent particles, in the DFT code with r²SCAN, without excitons, local fields, phonons or spin–orbit coupling. Every transition is moved up by 0.46 eV, which makes the least direct gap 0.56 eV, as in HSE06. That is also its band gap.", "Coordinates of k are in the reciprocal axes of the conventional cell.", "The remaining notes are on the crystal's structure and ground state.", "r²SCAN can choose the wrong magnetic order, or give one to a crystal that really has none."], "caution": "Some of these results are doubtful; see the notes after them.", "values": {"refractive_index_at_589_nm": null, "onset_of_direct_absorption_at_1_per_μm_eV": null}, "structure": {"cell": {"a": 8.396, "b": 5.983, "c": 7.892, "beta": 114.91}, "sites": [["Cs", "2a", 0, 0, 0], ["Cu", "4i", 0.4439, 0, 0.7819], ["Ge", "2c", 0, 0, 0.5], ["F", "4i", 0.232, 0, 0.5473], ["F", "4i", 0.3501, 0, 0.9839], ["F", "8j", 0.0403, 0.2142, 0.674]], "relaxed_in": "r²SCAN", "starting_structure": "a calculated one from the Alexandria database"}, "ground_state": {"method": "r²SCAN", "program": "dft", "energy_above_hull_meV_per_atom": 104, "magnetic_order": "ferromagnetic", "kind_of_order_is_decided_in_this_method": false}, "notes_on_the_results": {"notes": ["The unshifted direct gap is under 0.15 eV. The dipoles grow as one over that gap, and a shift doesn't shrink them, so the absorption near the edge can be far too high. So none of the figures in these notes is given as a value.", "The transition across r²SCAN's least direct gap, at the zone-boundary point k = (1, 0, 0), is weak: its Kane energy 2|p|²/m is 0.03 eV, as a mean over polarisations. No transition at that point up to 3.0 eV higher has a mean Kane energy of 1 eV. But absorption is strong just above that gap, from transitions at other k-points, so this one doesn't describe the edge, which is given no Kane energy.", "Averaged over polarisations, absorption reaches 1 per μm (10⁴ cm⁻¹) at 0.56 eV, which is at the band gap of 0.56 eV, and 10 per μm at 0.65 eV. At 589 nm (2.10 eV) it is under 0.01 per μm.", "Some polarisation reaches 1 per μm at 0.56 eV, and at 0.67 eV all of them do, a spread of 0.11 eV. The first polarisation lies nearly perpendicular to the ab plane and the last at 6° from a, 89° apart.", "Up to 8 eV, the mean ε₂, smoothed by 0.1 eV, has peaks of 9.5 at 0.7 eV, 0.74 at 4.6 eV and 0.66 at 6.0 eV.", "With the ions held, the mean permittivity is 5.19 in the static limit, for a long-wave index of 2.28 and a birefringence of 1.636. At 589 nm the mean refractive index is 1.44 (1.21 nearly perpendicular to the ab plane, 1.53 at 8° from a and 1.56 along b), with a birefringence of 0.341. That photon's energy lies above the direct gap, so the index there is the real part of a complex one, and can change fast with the wavelength. The mean index rises by 0.0805 from 656 to 486 nm, for an Abbe number of 5.5, which doesn't count, since the crystal absorbs at or near those wavelengths.", "Sunlight (AM1.5G) offers 64.6 mA/cm² above the band gap of 0.56 eV, of which a film 500 nm thick on a mirror, with no reflection at its front, absorbs 25.1. With only the radiative loss of a perfect absorber with that gap, the film's efficiency would be 6.2%.", "The shift exceeds the gap that it corrects, so the strength of the absorption near the edge is uncertain. In a magnet one shift for all transitions is crude, and those within an ion's own shell, which colour many such crystals, are missing.", "The remaining notes are on the crystal's structure and ground state.", "The magnetic order is undecided, since the lowest states are too close to rank with confidence.", "The gap depends on the order: in r²SCAN and on the same k-points, another state, with opposed spins and no net moment, has a gap of 0.21 eV.", "Without a U, the gap in r²SCAN of a compound with moments on an open d shell can be several times too narrow."]}, "run_times": {"this_property": ["HSE06 single point with band energies, 3 runs (12 atoms, 48 k-points, bands at 5 k-points, spin-polarised): 29 to 63 s each on 16 vCPUs (Intel Xeon), summing to 2.4 min.", "PBEsol+U single point, 2 runs (12 atoms, 16 k-points, spin-polarised): 6 to 9 s each on 4 vCPUs (Intel Xeon).", "PBEsol+U search for the lowest filling of the orbitals (12 atoms, 16 k-points, spin-polarised, light settings): 27 s on 4 vCPUs (Intel Xeon).", "r²SCAN single point with independent-particle optics (12 atoms, 588 k-points, 147-point k-mesh for the optics, 98 bands, k·p interpolation between the k-points, spin-polarised): 47 s on 16 vCPUs (Intel Xeon).", "r²SCAN single point with independent-particle optics (12 atoms, 588 k-points, 1 k-point for the optics, 15 empty bands, spin-polarised): 74 s on 16 vCPUs (Intel Xeon).", "Together these used 73 vCPU-minutes."]}}